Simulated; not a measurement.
{"material": "amorphous Y₀.₈B₀.₂O₁.₅ on 4H-SiC", "family": "amorphous insulators on GaN and silicon carbide", "design": {"channel": "4H-SiC", "host": "Y", "guest": "B", "share": 0.2, "nitrogen": 0}, "what": "one periodic stack of amorphous Y₀.₈B₀.₂O₁.₅ and 4H-SiC(0001), with two interfaces", "formula": "Y32B8C120H24O72Si120", "method": "Quenched from the melt with the learned potential PET-MAD, and partly relaxed in r²SCAN with the channel's inner planes held. The barriers use this stack's line-up, HSE06 edges for the channel, and dielectric-dependent PBE0 edges for the vibrating glass. The channel is two mirrored halves, whose backs are capped with hydrogen and face each other across a gap.", "check_against_measurements": {"summary": "Barriers for holes were compared with 18 photoemission values from three groups, mostly of simple oxides on GaN. A change of insulator within one group's values was 0.63 eV off, against 1.03 eV for predicting no change, but among the metal oxides alone it was hardly better than predicting no change. Barriers for electrons failed the same check (1.6 eV off, no better than no change), and oxynitrides, the interface's own dipole and the other properties are unchecked.", "properties": {"barrier for holes": {"bar": "missed, with an error in a change of 0.63 eV, where 0.5 was allowed and predicting no change gives 1.03", "least_change_taken_as_resolved": "0.65 eV"}}, "failed": {"barrier for electrons": "an error in a change of 1.63 eV, against a bar of 0.50 and 1.60 for predicting no change"}}, "known_limit": "Against 12 measured cases on GaN and SiC, ten of this method's conduction edges were within about 0.8 eV, as often high as low. MgO's was about 3 eV too low, and that of an oxide of Al and Ti 1.5 eV too high. So a change in the barrier for electrons between insulators was no better than predicting none.", "caveats": ["By our own rule, a cell is partly crystallised if its cations' strongest Bragg peak is over half a perfect crystal's. Glassy ones have 0.15 to 0.4 of it, and some lie between.", "The hybrid's gaps of these glasses can miss those of real films by about 2 eV either way. Silica's is 9.9 eV against a measured 8.9 (Afanas'ev and Stesmans, 2000), and MgO's barriers on GaN are 2.3 eV for holes and 0.1 for electrons, against a measured 1.2 and 2.8 (Supardan and colleagues, 2019)."], "quench_ps": 13.8, "partly_crystallised": false, "strongest_bragg_peak_of_the_cations": 0.408, "barriers_ev": {"electrons": 0.029, "holes": 2.931}, "r2scan_gap_at_one_k_point_ev": 2.315, "largest_force_left_ev_angstrom": 0.052, "structure_from_learned_potential": {"lattice_angstrom": [[9.228, 5.328, 0.0], [-9.228, 5.328, 0.0], [0.0, 0.0, 45.457]], "sites_fractional": [["Si", 0.0056, 0.5017, 0.6046], ["Si", 0.1701, 0.8381, 0.6046], ["Si", 0.0049, 0.0077, 0.6018], ["Si", 0.1672, 0.3333, 0.5989], ["Si", 0.3368, 0.669, 0.6044], ["Si", 0.3307, 0.1692, 0.6005], ["Si", 0.4995, 0.5007, 0.6045], ["Si", 0.6694, 0.8348, 0.6042], ["Si", 0.5084, 0.0037, 0.6034], ["Si", 0.6614, 0.3313, 0.6039], ["Si", 0.8369, 0.6684, 0.6052], ["Si", 0.8371, 0.1746, 0.6038], ["C", 0.1697, 0.6705, 0.5904], ["C", 0.3371, 0.0026, 0.59], ["C", 0.1666, 0.1673, 0.586], ["C", 0.3357, 0.5032, 0.5891], ["C", 0.5028, 0.8338, 0.5896], ["C", 0.4993, 0.3356, 0.589], ["C", 0.6691, 0.6672, 0.5907], ["C", 0.835, 0.0038, 0.5901], ["C", 0.6698, 0.1708, 0.589], ["C", 0.8347, 0.5001, 0.5912], ["C", 0.0019, 0.8365, 0.5904], ["C", 0.0019, 0.3372, 0.5883], ["Si", 0.1672, 0.6673, 0.5483], ["Si", 0.334, 0.9999, 0.5479], ["Si", 0.1663, 0.1663, 0.5459], ["Si", 0.3344, 0.5014, 0.5475], ["Si", 0.5004, 0.8331, 0.548], ["Si", 0.5002, 0.3341, 0.5475], ["Si", 0.6671, 0.6666, 0.5484], ["Si", 0.8332, 0.0006, 0.548], ["Si", 0.6672, 0.1675, 0.5477], ["Si", 0.8335, 0.5, 0.5485], ["Si", 0.0001, 0.8335, 0.5481], ["Si", 0.9995, 0.3341, 0.5472], ["C", 0.1667, 0.5, 0.5337], ["C", 0.3333, 0.8333, 0.5337], ["C", 0.1667, 1.0, 0.5337], ["C", 0.3333, 0.3333, 0.5337], ["C", 0.5, 0.6667, 0.5337], ["C", 0.5, 0.1667, 0.5337], ["C", 0.6667, 0.5, 0.5337], ["C", 0.8333, 0.8333, 0.5337], ["C", 0.6667, 1.0, 0.5337], ["C", 0.8333, 0.3333, 0.5337], ["C", 0.0, 0.6667, 0.5337], ["C", 0.0, 0.1667, 0.5337], ["Si", 0.1667, 0.5, 0.4921], ["Si", 0.3333, 0.8333, 0.4921], ["Si", 0.1667, 1.0, 0.4921], ["Si", 0.3333, 0.3333, 0.4921], ["Si", 0.5, 0.6667, 0.4921], ["Si", 0.5, 0.1667, 0.4921], ["Si", 0.6667, 0.5, 0.4921], ["Si", 0.8333, 0.8333, 0.4921], ["Si", 0.6667, 1.0, 0.4921], ["Si", 0.8333, 0.3333, 0.4921], ["Si", 0.0, 0.6667, 0.4921], ["Si", 0.0, 0.1667, 0.4921], ["C", 0.1667, 0.6667, 0.4782], ["C", 0.3333, 0.0, 0.4782], ["C", 0.1667, 0.1667, 0.4782], ["C", 0.3333, 0.5, 0.4782], ["C", 0.5, 0.8333, 0.4782], ["C", 0.5, 0.3333, 0.4782], ["C", 0.6667, 0.6667, 0.4782], ["C", 0.8333, 0.0, 0.4782], ["C", 0.6667, 0.1667, 0.4782], ["C", 0.8333, 0.5, 0.4782], ["C", 0.0, 0.8333, 0.4782], ["C", 0.0, 0.3333, 0.4782], ["Si", 0.1667, 0.6667, 0.4367], ["Si", 0.3333, 0.0, 0.4367], ["Si", 0.1667, 0.1667, 0.4367], ["Si", 0.3333, 0.5, 0.4367], ["Si", 0.5, 0.8333, 0.4367], ["Si", 0.5, 0.3333, 0.4367], ["Si", 0.6667, 0.6667, 0.4367], ["Si", 0.8333, 0.0, 0.4367], ["Si", 0.6667, 0.1667, 0.4367], ["Si", 0.8333, 0.5, 0.4367], ["Si", 0.0, 0.8333, 0.4367], ["Si", 0.0, 0.3333, 0.4367], ["C", 1.0, 0.5, 0.423], ["C", 0.1667, 0.8333, 0.423], ["C", 0.0, 0.0, 0.423], ["C", 0.1667, 0.3333, 0.423], ["C", 0.3333, 0.6667, 0.423], ["C", 0.3333, 0.1667, 0.423], ["C", 0.5, 0.5, 0.423], ["C", 0.6667, 0.8333, 0.423], ["C", 0.5, 1.0, 0.423], ["C", 0.6667, 0.3333, 0.423], ["C", 0.8333, 0.6667, 0.423], ["C", 0.8333, 0.1667, 0.423], ["Si", 1.0, 0.5, 0.3813], ["Si", 0.1667, 0.8333, 0.3813], ["Si", 0.0, 0.0, 0.3813], ["Si", 0.1667, 0.3333, 0.3813], ["Si", 0.3333, 0.6667, 0.3813], ["Si", 0.3333, 0.1667, 0.3813], ["Si", 0.5, 0.5, 0.3813], ["Si", 0.6667, 0.8333, 0.3813], ["Si", 0.5, 1.0, 0.3813], ["Si", 0.6667, 0.3333, 0.3813], ["Si", 0.8333, 0.6667, 0.3813], ["Si", 0.8333, 0.1667, 0.3813], ["C", 0.1667, 0.6667, 0.3674], ["C", 0.3333, 0.0, 0.3674], ["C", 0.1667, 0.1667, 0.3674], ["C", 0.3333, 0.5, 0.3674], ["C", 0.5, 0.8333, 0.3674], ["C", 0.5, 0.3333, 0.3674], ["C", 0.6667, 0.6667, 0.3674], ["C", 0.8333, 0.0, 0.3674], ["C", 0.6667, 0.1667, 0.3674], ["C", 0.8333, 0.5, 0.3674], ["C", 0.0, 0.8333, 0.3674], ["C", 0.0, 0.3333, 0.3674], ["H", 0.1667, 0.6667, 0.3439], ["H", 0.3333, 0.0, 0.3439], ["H", 0.1667, 0.1667, 0.3439], ["H", 0.3333, 0.5, 0.3439], ["H", 0.5, 0.8333, 0.3439], ["H", 0.5, 0.3333, 0.3439], ["H", 0.6667, 0.6667, 0.3439], ["H", 0.8333, 0.0, 0.3439], ["H", 0.6667, 0.1667, 0.3439], ["H", 0.8333, 0.5, 0.3439], ["H", 0.0, 0.8333, 0.3439], ["H", 0.0, 0.3333, 0.3439], ["Si", 0.9982, 0.5037, 0.9987], ["Si", 0.1712, 0.8428, 0.9989], ["Si", 0.0016, 0.005, 0.9993], ["Si", 0.1597, 0.3346, 0.9999], ["Si", 0.3285, 0.6658, 0.9982], ["Si", 0.3336, 0.1717, 0.0015], ["Si", 0.4954, 0.4979, 0.0002], ["Si", 0.6695, 0.8326, 0.0007], ["Si", 0.5023, 0.0002, 0.0005], ["Si", 0.6621, 0.331, 0.999], ["Si", 0.8332, 0.6694, 0.9985], ["Si", 0.8299, 0.1651, 0.9993], ["C", 0.1653, 0.6704, 0.0126], ["C", 0.3362, 0.0041, 0.014], ["C", 0.1657, 0.1704, 0.014], ["C", 0.3295, 0.5007, 0.0132], ["C", 0.4989, 0.8309, 0.0131], ["C", 0.5001, 0.3354, 0.0147], ["C", 0.6658, 0.6647, 0.0136], ["C", 0.8335, 0.0011, 0.014], ["C", 0.6658, 0.1673, 0.0138], ["C", 0.8311, 0.5012, 0.0123], ["C", 0.0004, 0.8356, 0.0127], ["C", 0.9954, 0.3357, 0.0135], ["Si", 0.1663, 0.6672, 0.0547], ["Si", 0.3338, 0.0005, 0.0554], ["Si", 0.1663, 0.1674, 0.0554], ["Si", 0.3326, 0.5003, 0.055], ["Si", 0.4996, 0.8325, 0.055], ["Si", 0.5003, 0.3338, 0.0556], ["Si", 0.6668, 0.6661, 0.0552], ["Si", 0.8335, 0.0004, 0.0553], ["Si", 0.6666, 0.167, 0.0552], ["Si", 0.833, 0.5003, 0.0546], ["Si", 0.9999, 0.8334, 0.0547], ["Si", 0.999, 0.3339, 0.0551], ["C", 0.1667, 0.5, 0.0691], ["C", 0.3333, 0.8333, 0.0691], ["C", 0.1667, 1.0, 0.0691], ["C", 0.3333, 0.3333, 0.0691], ["C", 0.5, 0.6667, 0.0691], ["C", 0.5, 0.1667, 0.0691], ["C", 0.6667, 0.5, 0.0691], ["C", 0.8333, 0.8333, 0.0691], ["C", 0.6667, 1.0, 0.0691], ["C", 0.8333, 0.3333, 0.0691], ["C", 0.0, 0.6667, 0.0691], ["C", 0.0, 0.1667, 0.0691], ["Si", 0.1667, 0.5, 0.1108], ["Si", 0.3333, 0.8333, 0.1108], ["Si", 0.1667, 1.0, 0.1108], ["Si", 0.3333, 0.3333, 0.1108], ["Si", 0.5, 0.6667, 0.1108], ["Si", 0.5, 0.1667, 0.1108], ["Si", 0.6667, 0.5, 0.1108], ["Si", 0.8333, 0.8333, 0.1108], ["Si", 0.6667, 1.0, 0.1108], ["Si", 0.8333, 0.3333, 0.1108], ["Si", 0.0, 0.6667, 0.1108], ["Si", 0.0, 0.1667, 0.1108], ["C", 0.1667, 0.6667, 0.1247], ["C", 0.3333, 0.0, 0.1247], ["C", 0.1667, 0.1667, 0.1247], ["C", 0.3333, 0.5, 0.1247], ["C", 0.5, 0.8333, 0.1247], ["C", 0.5, 0.3333, 0.1247], ["C", 0.6667, 0.6667, 0.1247], ["C", 0.8333, 0.0, 0.1247], ["C", 0.6667, 0.1667, 0.1247], ["C", 0.8333, 0.5, 0.1247], ["C", 0.0, 0.8333, 0.1247], ["C", 0.0, 0.3333, 0.1247], ["Si", 0.1667, 0.6667, 0.1662], ["Si", 0.3333, 0.0, 0.1662], ["Si", 0.1667, 0.1667, 0.1662], ["Si", 0.3333, 0.5, 0.1662], ["Si", 0.5, 0.8333, 0.1662], ["Si", 0.5, 0.3333, 0.1662], ["Si", 0.6667, 0.6667, 0.1662], ["Si", 0.8333, 0.0, 0.1662], ["Si", 0.6667, 0.1667, 0.1662], ["Si", 0.8333, 0.5, 0.1662], ["Si", 0.0, 0.8333, 0.1662], ["Si", 0.0, 0.3333, 0.1662], ["C", 1.0, 0.5, 0.1799], ["C", 0.1667, 0.8333, 0.1799], ["C", 0.0, 0.0, 0.1799], ["C", 0.1667, 0.3333, 0.1799], ["C", 0.3333, 0.6667, 0.1799], ["C", 0.3333, 0.1667, 0.1799], ["C", 0.5, 0.5, 0.1799], ["C", 0.6667, 0.8333, 0.1799], ["C", 0.5, 1.0, 0.1799], ["C", 0.6667, 0.3333, 0.1799], ["C", 0.8333, 0.6667, 0.1799], ["C", 0.8333, 0.1667, 0.1799], ["Si", 1.0, 0.5, 0.2216], ["Si", 0.1667, 0.8333, 0.2216], ["Si", 0.0, 0.0, 0.2216], ["Si", 0.1667, 0.3333, 0.2216], ["Si", 0.3333, 0.6667, 0.2216], ["Si", 0.3333, 0.1667, 0.2216], ["Si", 0.5, 0.5, 0.2216], ["Si", 0.6667, 0.8333, 0.2216], ["Si", 0.5, 1.0, 0.2216], ["Si", 0.6667, 0.3333, 0.2216], ["Si", 0.8333, 0.6667, 0.2216], ["Si", 0.8333, 0.1667, 0.2216], ["C", 0.1667, 0.6667, 0.2354], ["C", 0.3333, 0.0, 0.2354], ["C", 0.1667, 0.1667, 0.2354], ["C", 0.3333, 0.5, 0.2354], ["C", 0.5, 0.8333, 0.2354], ["C", 0.5, 0.3333, 0.2354], ["C", 0.6667, 0.6667, 0.2354], ["C", 0.8333, 0.0, 0.2354], ["C", 0.6667, 0.1667, 0.2354], ["C", 0.8333, 0.5, 0.2354], ["C", 0.0, 0.8333, 0.2354], ["C", 0.0, 0.3333, 0.2354], ["H", 0.1667, 0.6667, 0.259], ["H", 0.3333, 0.0, 0.259], ["H", 0.1667, 0.1667, 0.259], ["H", 0.3333, 0.5, 0.259], ["H", 0.5, 0.8333, 0.259], ["H", 0.5, 0.3333, 0.259], ["H", 0.6667, 0.6667, 0.259], ["H", 0.8333, 0.0, 0.259], ["H", 0.6667, 0.1667, 0.259], ["H", 0.8333, 0.5, 0.259], ["H", 0.0, 0.8333, 0.259], ["H", 0.0, 0.3333, 0.259], ["O", 0.1106, 0.4365, 0.8189], ["O", 0.4127, 0.0779, 0.6916], ["O", 0.843, 0.1868, 0.6393], ["Y", 0.2924, 0.3145, 0.9346], ["O", 0.9701, 0.6545, 0.7034], ["O", 0.6964, 0.6266, 0.8882], ["O", 0.6505, 0.326, 0.9632], ["Y", 0.3606, 0.8593, 0.6687], ["O", 0.8726, 0.4688, 0.7756], ["O", 0.9032, 0.2068, 0.7842], ["O", 0.4787, 0.5967, 0.8613], ["O", 0.077, 0.3628, 0.7135], ["Y", 0.4235, 0.2316, 0.7705], ["O", 0.0009, 0.7965, 0.9036], ["O", 0.1901, 0.8661, 0.963], ["O", 0.2288, 0.0784, 0.7987], ["O", 0.8514, 0.6722, 0.6417], ["O", 0.3376, 0.6663, 0.6408], ["O", 0.4914, 0.4961, 0.6405], ["Y", 0.5194, 0.7444, 0.8229], ["O", 0.005, 0.0112, 0.9638], ["Y", 0.7725, 0.28, 0.8055], ["Y", 0.0898, 0.2125, 0.802], ["O", 0.5251, 0.0028, 0.6387], ["O", 0.9901, 0.0922, 0.8975], ["Y", 0.781, 0.5945, 0.7997], ["B", 0.3199, 0.0718, 0.7154], ["O", 0.3401, 0.8485, 0.9095], ["O", 0.9235, 0.7619, 0.8375], ["B", 0.6983, 0.2474, 0.8959], ["Y", 0.4116, 0.93, 0.8648], ["O", 0.1325, 0.2448, 0.8568], ["Y", 0.4237, 0.5403, 0.7473], ["O", 0.0589, 0.5556, 0.8899], ["Y", 0.5929, 0.669, 0.6784], ["O", 0.829, 0.6732, 0.9614], ["Y", 0.7515, 0.0212, 0.6715], ["O", 0.6851, 0.8823, 0.9051], ["Y", 0.1232, 0.7, 0.9298], ["O", 0.1238, 0.6761, 0.7447], ["O", 0.5803, 0.4689, 0.7705], ["Y", 0.1065, 0.8861, 0.7566], ["Y", 0.5765, 0.0882, 0.7255], ["O", 0.5072, 0.994, 0.9642], ["Y", 0.1814, 0.6323, 0.7928], ["O", 0.7678, 0.4444, 0.8341], ["Y", 0.8253, 0.4641, 0.6672], ["O", 0.2633, 0.9837, 0.8433], ["O", 0.3012, 0.1785, 0.6361], ["Y", 0.1478, 0.2056, 0.7236], ["O", 0.3975, 0.6714, 0.7816], ["O", 0.8271, 0.1626, 0.9636], ["O", 0.5464, 0.8959, 0.6963], ["B", 0.2234, 0.9644, 0.8141], ["O", 0.1617, 0.3087, 0.6346], ["O", 0.6045, 0.9678, 0.8401], ["O", 0.0002, 0.5108, 0.9617], ["Y", 0.1928, 0.4696, 0.6722], ["Y", 0.9038, 0.3201, 0.7417], ["B", 0.8629, 0.8453, 0.8298], ["O", 0.0136, 0.4944, 0.6407], ["O", 0.1954, 0.6646, 0.695], ["Y", 0.8615, 0.8704, 0.9327], ["O", 0.3723, 0.2341, 0.7224], ["O", 0.788, 0.0937, 0.7242], ["O", 0.4651, 0.4757, 0.9064], ["O", 0.1782, 0.8363, 0.7998], ["Y", 0.9597, 0.3238, 0.9343], ["O", 0.8754, 0.739, 0.7603], ["Y", 0.3872, 0.0603, 0.9344], ["O", 0.7458, 0.332, 0.7121], ["Y", 0.01, 0.8593, 0.6716], ["O", 0.3359, 0.181, 0.9656], ["O", 0.9272, 0.9864, 0.839], ["O", 0.0367, 0.0407, 0.6385], ["Y", 0.6555, 0.4926, 0.9355], ["B", 0.1695, 0.1845, 0.647], ["Y", 0.4518, 0.3118, 0.6735], ["O", 0.3127, 0.7201, 0.8399], ["O", 0.1412, 0.3466, 0.9032], ["B", 0.5475, 0.5679, 0.8842], ["O", 0.2583, 0.326, 0.7674], ["B", 0.0995, 0.6634, 0.7149], ["O", 0.5619, 0.1268, 0.895], ["Y", 0.2045, 0.5049, 0.8626], ["O", 0.1733, 0.8481, 0.6408], ["O", 0.3502, 0.0198, 0.7434], ["Y", 0.7822, 0.0297, 0.8712], ["Y", 0.7998, 0.9013, 0.7406], ["O", 0.8414, 0.8897, 0.6929], ["O", 0.0211, 0.0419, 0.7567], ["O", 0.7398, 0.7831, 0.8124], ["Y", 0.8711, 0.5805, 0.8725], ["O", 0.6406, 0.3255, 0.6399], ["O", 0.6086, 0.1913, 0.772], ["Y", 0.7486, 0.5436, 0.7323], ["O", 0.2691, 0.1277, 0.9054], ["O", 0.1641, 0.9842, 0.7096], ["B", 0.0894, 0.2268, 0.8853], ["O", 0.3824, 0.5024, 0.6982], ["O", 0.6331, 0.682, 0.729], ["Y", 0.5114, 0.8258, 0.9374], ["O", 0.6584, 0.5071, 0.6881], ["O", 0.819, 0.2315, 0.8911], ["O", 0.6782, 0.8269, 0.9646], ["O", 0.3215, 0.6676, 0.9619], ["O", 0.1899, 0.2132, 0.6769], ["O", 0.7274, 0.385, 0.9025], ["Y", 0.1055, 0.9875, 0.8747], ["O", 0.1439, 0.3354, 0.9638], ["O", 0.4851, 0.4849, 0.9642], ["O", 0.6766, 0.8359, 0.6403]]}, "structure_after_r2scan": {"lattice_angstrom": [[9.228, 5.328, 0.0], [-9.228, 5.328, 0.0], [0.0, 0.0, 45.457]], "sites_fractional": [["Si", 0.0065, 0.4996, 0.6043], ["Si", 0.1709, 0.836, 0.6041], ["Si", 0.0037, 0.005, 0.6014], ["Si", 0.1667, 0.3307, 0.5992], ["Si", 0.3367, 0.6665, 0.6042], ["Si", 0.3303, 0.1667, 0.6004], ["Si", 0.4993, 0.4988, 0.6043], ["Si", 0.6689, 0.8323, 0.6038], ["Si", 0.5079, 0.0017, 0.603], ["Si", 0.6601, 0.3286, 0.6035], ["Si", 0.8367, 0.6663, 0.605], ["Si", 0.8362, 0.1727, 0.6037], ["C", 0.1698, 0.6686, 0.5903], ["C", 0.3371, 0.0013, 0.5898], ["C", 0.1662, 0.1654, 0.5861], ["C", 0.3348, 0.5007, 0.5892], ["C", 0.5025, 0.8318, 0.5895], ["C", 0.4986, 0.3336, 0.5889], ["C", 0.6691, 0.6653, 0.5905], ["C", 0.8344, 0.002, 0.5901], ["C", 0.6692, 0.169, 0.5889], ["C", 0.8346, 0.4981, 0.5913], ["C", 0.0019, 0.8346, 0.5904], ["C", 0.0019, 0.3349, 0.5884], ["Si", 0.1673, 0.667, 0.5482], ["Si", 0.3341, 0.9999, 0.5478], ["Si", 0.1662, 0.166, 0.5459], ["Si", 0.3341, 0.5008, 0.5475], ["Si", 0.5002, 0.8326, 0.5479], ["Si", 0.4999, 0.3336, 0.5475], ["Si", 0.667, 0.6661, 0.5483], ["Si", 0.8331, 0.0003, 0.5479], ["Si", 0.6672, 0.1672, 0.5476], ["Si", 0.8335, 0.4994, 0.5485], ["Si", 0.0, 0.8332, 0.548], ["Si", 0.9996, 0.3337, 0.5472], ["C", 0.1667, 0.5, 0.5337], ["C", 0.3333, 0.8333, 0.5337], ["C", 0.1667, 1.0, 0.5337], ["C", 0.3333, 0.3333, 0.5337], ["C", 0.5, 0.6667, 0.5337], ["C", 0.5, 0.1667, 0.5337], ["C", 0.6667, 0.5, 0.5337], ["C", 0.8333, 0.8333, 0.5337], ["C", 0.6667, 1.0, 0.5337], ["C", 0.8333, 0.3333, 0.5337], ["C", 0.0, 0.6667, 0.5337], ["C", 0.0, 0.1667, 0.5337], ["Si", 0.1667, 0.5, 0.4921], ["Si", 0.3333, 0.8333, 0.4921], ["Si", 0.1667, 1.0, 0.4921], ["Si", 0.3333, 0.3333, 0.4921], ["Si", 0.5, 0.6667, 0.4921], ["Si", 0.5, 0.1667, 0.4921], ["Si", 0.6667, 0.5, 0.4921], ["Si", 0.8333, 0.8333, 0.4921], ["Si", 0.6667, 1.0, 0.4921], ["Si", 0.8333, 0.3333, 0.4921], ["Si", 0.0, 0.6667, 0.4921], ["Si", 0.0, 0.1667, 0.4921], ["C", 0.1667, 0.6667, 0.4782], ["C", 0.3333, 0.0, 0.4782], ["C", 0.1667, 0.1667, 0.4782], ["C", 0.3333, 0.5, 0.4782], ["C", 0.5, 0.8333, 0.4782], ["C", 0.5, 0.3333, 0.4782], ["C", 0.6667, 0.6667, 0.4782], ["C", 0.8333, 0.0, 0.4782], ["C", 0.6667, 0.1667, 0.4782], ["C", 0.8333, 0.5, 0.4782], ["C", 0.0, 0.8333, 0.4782], ["C", 0.0, 0.3333, 0.4782], ["Si", 0.1667, 0.6667, 0.4367], ["Si", 0.3333, 0.0, 0.4367], ["Si", 0.1667, 0.1667, 0.4367], ["Si", 0.3333, 0.5, 0.4367], ["Si", 0.5, 0.8333, 0.4367], ["Si", 0.5, 0.3333, 0.4367], ["Si", 0.6667, 0.6667, 0.4367], ["Si", 0.8333, 0.0, 0.4367], ["Si", 0.6667, 0.1667, 0.4367], ["Si", 0.8333, 0.5, 0.4367], ["Si", 0.0, 0.8333, 0.4367], ["Si", 0.0, 0.3333, 0.4367], ["C", 1.0, 0.5, 0.423], ["C", 0.1667, 0.8333, 0.423], ["C", 0.0, 0.0, 0.423], ["C", 0.1667, 0.3333, 0.423], ["C", 0.3333, 0.6667, 0.423], ["C", 0.3333, 0.1667, 0.423], ["C", 0.5, 0.5, 0.423], ["C", 0.6667, 0.8333, 0.423], ["C", 0.5, 1.0, 0.423], ["C", 0.6667, 0.3333, 0.423], ["C", 0.8333, 0.6667, 0.423], ["C", 0.8333, 0.1667, 0.423], ["Si", 1.0, 0.5, 0.3813], ["Si", 0.1667, 0.8333, 0.3813], ["Si", 0.0, 0.0, 0.3813], ["Si", 0.1667, 0.3333, 0.3813], ["Si", 0.3333, 0.6667, 0.3813], ["Si", 0.3333, 0.1667, 0.3813], ["Si", 0.5, 0.5, 0.3813], ["Si", 0.6667, 0.8333, 0.3813], ["Si", 0.5, 1.0, 0.3813], ["Si", 0.6667, 0.3333, 0.3813], ["Si", 0.8333, 0.6667, 0.3813], ["Si", 0.8333, 0.1667, 0.3813], ["C", 0.1667, 0.6667, 0.3674], ["C", 0.3333, 0.0, 0.3674], ["C", 0.1667, 0.1667, 0.3674], ["C", 0.3333, 0.5, 0.3674], ["C", 0.5, 0.8333, 0.3674], ["C", 0.5, 0.3333, 0.3674], ["C", 0.6667, 0.6667, 0.3674], ["C", 0.8333, 0.0, 0.3674], ["C", 0.6667, 0.1667, 0.3674], ["C", 0.8333, 0.5, 0.3674], ["C", 0.0, 0.8333, 0.3674], ["C", 0.0, 0.3333, 0.3674], ["H", 0.1667, 0.6667, 0.3439], ["H", 0.3333, 0.0, 0.3439], ["H", 0.1667, 0.1667, 0.3439], ["H", 0.3333, 0.5, 0.3439], ["H", 0.5, 0.8333, 0.3439], ["H", 0.5, 0.3333, 0.3439], ["H", 0.6667, 0.6667, 0.3439], ["H", 0.8333, 0.0, 0.3439], ["H", 0.6667, 0.1667, 0.3439], ["H", 0.8333, 0.5, 0.3439], ["H", 0.0, 0.8333, 0.3439], ["H", 0.0, 0.3333, 0.3439], ["Si", 0.9962, 0.4995, 0.9993], ["Si", 0.1686, 0.8385, 0.9991], ["Si", 0.0014, 0.0034, 0.9995], ["Si", 0.1591, 0.3331, 0.9999], ["Si", 0.327, 0.6629, 0.9987], ["Si", 0.3343, 0.1683, 0.0014], ["Si", 0.4939, 0.4954, 0.0], ["Si", 0.6693, 0.8311, 0.0011], ["Si", 0.5013, 0.9981, 0.0004], ["Si", 0.6625, 0.3294, 0.9997], ["Si", 0.831, 0.6656, 0.9989], ["Si", 0.8287, 0.1628, 0.9995], ["C", 0.1636, 0.6675, 0.0127], ["C", 0.3346, 0.0006, 0.0139], ["C", 0.1664, 0.1689, 0.0137], ["C", 0.3288, 0.4986, 0.0132], ["C", 0.4985, 0.8294, 0.0131], ["C", 0.4993, 0.3333, 0.0146], ["C", 0.6641, 0.6624, 0.0136], ["C", 0.8336, 0.9997, 0.014], ["C", 0.6648, 0.1649, 0.0139], ["C", 0.8307, 0.4993, 0.0128], ["C", 0.9989, 0.8334, 0.0125], ["C", 0.9946, 0.3328, 0.0136], ["Si", 0.166, 0.6667, 0.0548], ["Si", 0.3337, 0.0, 0.0554], ["Si", 0.1665, 0.1672, 0.0553], ["Si", 0.3325, 0.4998, 0.055], ["Si", 0.4995, 0.8322, 0.0551], ["Si", 0.5001, 0.3334, 0.0556], ["Si", 0.6662, 0.6654, 0.0552], ["Si", 0.8336, 0.0002, 0.0553], ["Si", 0.6663, 0.1664, 0.0553], ["Si", 0.8329, 0.4999, 0.0549], ["Si", 0.9995, 0.8329, 0.0548], ["Si", 0.9988, 0.3332, 0.0552], ["C", 0.1667, 0.5, 0.0691], ["C", 0.3333, 0.8333, 0.0691], ["C", 0.1667, 1.0, 0.0691], ["C", 0.3333, 0.3333, 0.0691], ["C", 0.5, 0.6667, 0.0691], ["C", 0.5, 0.1667, 0.0691], ["C", 0.6667, 0.5, 0.0691], ["C", 0.8333, 0.8333, 0.0691], ["C", 0.6667, 1.0, 0.0691], ["C", 0.8333, 0.3333, 0.0691], ["C", 0.0, 0.6667, 0.0691], ["C", 0.0, 0.1667, 0.0691], ["Si", 0.1667, 0.5, 0.1108], ["Si", 0.3333, 0.8333, 0.1108], ["Si", 0.1667, 1.0, 0.1108], ["Si", 0.3333, 0.3333, 0.1108], ["Si", 0.5, 0.6667, 0.1108], ["Si", 0.5, 0.1667, 0.1108], ["Si", 0.6667, 0.5, 0.1108], ["Si", 0.8333, 0.8333, 0.1108], ["Si", 0.6667, 1.0, 0.1108], ["Si", 0.8333, 0.3333, 0.1108], ["Si", 0.0, 0.6667, 0.1108], ["Si", 0.0, 0.1667, 0.1108], ["C", 0.1667, 0.6667, 0.1247], ["C", 0.3333, 0.0, 0.1247], ["C", 0.1667, 0.1667, 0.1247], ["C", 0.3333, 0.5, 0.1247], ["C", 0.5, 0.8333, 0.1247], ["C", 0.5, 0.3333, 0.1247], ["C", 0.6667, 0.6667, 0.1247], ["C", 0.8333, 0.0, 0.1247], ["C", 0.6667, 0.1667, 0.1247], ["C", 0.8333, 0.5, 0.1247], ["C", 0.0, 0.8333, 0.1247], ["C", 0.0, 0.3333, 0.1247], ["Si", 0.1667, 0.6667, 0.1662], ["Si", 0.3333, 0.0, 0.1662], ["Si", 0.1667, 0.1667, 0.1662], ["Si", 0.3333, 0.5, 0.1662], ["Si", 0.5, 0.8333, 0.1662], ["Si", 0.5, 0.3333, 0.1662], ["Si", 0.6667, 0.6667, 0.1662], ["Si", 0.8333, 0.0, 0.1662], ["Si", 0.6667, 0.1667, 0.1662], ["Si", 0.8333, 0.5, 0.1662], ["Si", 0.0, 0.8333, 0.1662], ["Si", 0.0, 0.3333, 0.1662], ["C", 1.0, 0.5, 0.1799], ["C", 0.1667, 0.8333, 0.1799], ["C", 0.0, 0.0, 0.1799], ["C", 0.1667, 0.3333, 0.1799], ["C", 0.3333, 0.6667, 0.1799], ["C", 0.3333, 0.1667, 0.1799], ["C", 0.5, 0.5, 0.1799], ["C", 0.6667, 0.8333, 0.1799], ["C", 0.5, 1.0, 0.1799], ["C", 0.6667, 0.3333, 0.1799], ["C", 0.8333, 0.6667, 0.1799], ["C", 0.8333, 0.1667, 0.1799], ["Si", 1.0, 0.5, 0.2216], ["Si", 0.1667, 0.8333, 0.2216], ["Si", 0.0, 0.0, 0.2216], ["Si", 0.1667, 0.3333, 0.2216], ["Si", 0.3333, 0.6667, 0.2216], ["Si", 0.3333, 0.1667, 0.2216], ["Si", 0.5, 0.5, 0.2216], ["Si", 0.6667, 0.8333, 0.2216], ["Si", 0.5, 1.0, 0.2216], ["Si", 0.6667, 0.3333, 0.2216], ["Si", 0.8333, 0.6667, 0.2216], ["Si", 0.8333, 0.1667, 0.2216], ["C", 0.1667, 0.6667, 0.2354], ["C", 0.3333, 0.0, 0.2354], ["C", 0.1667, 0.1667, 0.2354], ["C", 0.3333, 0.5, 0.2354], ["C", 0.5, 0.8333, 0.2354], ["C", 0.5, 0.3333, 0.2354], ["C", 0.6667, 0.6667, 0.2354], ["C", 0.8333, 0.0, 0.2354], ["C", 0.6667, 0.1667, 0.2354], ["C", 0.8333, 0.5, 0.2354], ["C", 0.0, 0.8333, 0.2354], ["C", 0.0, 0.3333, 0.2354], ["H", 0.1667, 0.6667, 0.259], ["H", 0.3333, 0.0, 0.259], ["H", 0.1667, 0.1667, 0.259], ["H", 0.3333, 0.5, 0.259], ["H", 0.5, 0.8333, 0.259], ["H", 0.5, 0.3333, 0.259], ["H", 0.6667, 0.6667, 0.259], ["H", 0.8333, 0.0, 0.259], ["H", 0.6667, 0.1667, 0.259], ["H", 0.8333, 0.5, 0.259], ["H", 0.0, 0.8333, 0.259], ["H", 0.0, 0.3333, 0.259], ["O", 0.0684, 0.3995, 0.8209], ["O", 0.4217, 0.0752, 0.6915], ["O", 0.8415, 0.1856, 0.6395], ["Y", 0.2786, 0.2921, 0.9356], ["O", 0.9722, 0.6475, 0.7026], ["O", 0.6732, 0.586, 0.8839], ["O", 0.6553, 0.326, 0.9639], ["Y", 0.3647, 0.8561, 0.6681], ["O", 0.9026, 0.4647, 0.7778], ["O", 0.9105, 0.1856, 0.7805], ["O", 0.4465, 0.549, 0.861], ["O", 0.0928, 0.3619, 0.7153], ["Y", 0.4333, 0.2179, 0.7712], ["O", 0.9844, 0.7674, 0.9034], ["O", 0.1838, 0.8567, 0.9629], ["O", 0.2338, 0.057, 0.7985], ["O", 0.8514, 0.669, 0.6416], ["O", 0.3391, 0.6628, 0.6407], ["O", 0.4922, 0.4932, 0.6403], ["Y", 0.4992, 0.7025, 0.8235], ["O", 0.0082, 0.0119, 0.9637], ["Y", 0.8033, 0.2752, 0.8066], ["Y", 0.0861, 0.1801, 0.8008], ["O", 0.5239, 0.9997, 0.6383], ["O", 0.9742, 0.0583, 0.8962], ["Y", 0.7848, 0.576, 0.7991], ["B", 0.3287, 0.0664, 0.7155], ["O", 0.3306, 0.8272, 0.9098], ["O", 0.9195, 0.74, 0.8379], ["B", 0.6877, 0.2201, 0.8955], ["Y", 0.3988, 0.8969, 0.865], ["O", 0.122, 0.2147, 0.8566], ["Y", 0.4226, 0.5223, 0.7468], ["O", 0.0445, 0.5251, 0.8929], ["Y", 0.5963, 0.6643, 0.6776], ["O", 0.8245, 0.6653, 0.9617], ["Y", 0.7601, 0.0157, 0.6706], ["O", 0.6747, 0.8529, 0.9055], ["Y", 0.1158, 0.6843, 0.9312], ["O", 0.1253, 0.6652, 0.7435], ["O", 0.5871, 0.4556, 0.7695], ["Y", 0.1124, 0.8709, 0.7557], ["Y", 0.5856, 0.0826, 0.7245], ["O", 0.5042, 0.9894, 0.964], ["Y", 0.1619, 0.6006, 0.793], ["O", 0.7682, 0.4248, 0.8335], ["Y", 0.8259, 0.4573, 0.6659], ["O", 0.2546, 0.9552, 0.8433], ["O", 0.2993, 0.173, 0.6362], ["Y", 0.1506, 0.1934, 0.7242], ["O", 0.3782, 0.6343, 0.7822], ["O", 0.8246, 0.1584, 0.9637], ["O", 0.5527, 0.8903, 0.6954], ["B", 0.2212, 0.9396, 0.8138], ["O", 0.1616, 0.3038, 0.6351], ["O", 0.5856, 0.9232, 0.8408], ["O", 0.9949, 0.5011, 0.9623], ["Y", 0.1971, 0.4655, 0.672], ["Y", 0.9091, 0.312, 0.7407], ["B", 0.8508, 0.8162, 0.8301], ["O", 0.0162, 0.4923, 0.6405], ["O", 0.198, 0.6585, 0.6939], ["Y", 0.8615, 0.8626, 0.9343], ["O", 0.376, 0.2255, 0.7229], ["O", 0.7988, 0.0879, 0.722], ["O", 0.451, 0.4361, 0.906], ["O", 0.1743, 0.8123, 0.7991], ["Y", 0.9524, 0.316, 0.9338], ["O", 0.8781, 0.7267, 0.7603], ["Y", 0.3745, 0.0402, 0.9339], ["O", 0.7531, 0.3274, 0.7113], ["Y", 0.0151, 0.8534, 0.6706], ["O", 0.34, 0.1723, 0.9652], ["O", 0.9137, 0.9593, 0.8378], ["O", 0.0335, 0.0353, 0.6385], ["Y", 0.649, 0.479, 0.9359], ["B", 0.1673, 0.1777, 0.6471], ["Y", 0.4513, 0.3081, 0.6729], ["O", 0.2919, 0.6828, 0.8401], ["O", 0.1239, 0.3121, 0.9032], ["B", 0.5242, 0.5238, 0.8827], ["O", 0.263, 0.307, 0.7688], ["B", 0.1014, 0.6551, 0.7138], ["O", 0.5523, 0.098, 0.8943], ["Y", 0.18, 0.4695, 0.8631], ["O", 0.1771, 0.8454, 0.6405], ["O", 0.3614, 0.0137, 0.7433], ["Y", 0.7667, 0.9983, 0.8714], ["Y", 0.8037, 0.8924, 0.7399], ["O", 0.8445, 0.8773, 0.693], ["O", 0.0266, 0.0258, 0.7569], ["O", 0.7231, 0.745, 0.8145], ["Y", 0.8575, 0.5524, 0.8734], ["O", 0.6385, 0.3222, 0.6396], ["O", 0.6308, 0.1907, 0.7716], ["Y", 0.7509, 0.5374, 0.7309], ["O", 0.2473, 0.0967, 0.9054], ["O", 0.1729, 0.9753, 0.7096], ["B", 0.0764, 0.1939, 0.885], ["O", 0.3872, 0.4908, 0.6973], ["O", 0.6324, 0.6743, 0.7295], ["Y", 0.5085, 0.8168, 0.9387], ["O", 0.6602, 0.5012, 0.6877], ["O", 0.8089, 0.2063, 0.8896], ["O", 0.6802, 0.8269, 0.965], ["O", 0.3181, 0.6627, 0.9624], ["O", 0.1849, 0.2016, 0.6773], ["O", 0.715, 0.3559, 0.9034], ["Y", 0.0904, 0.9557, 0.8736], ["O", 0.142, 0.3332, 0.9638], ["O", 0.4821, 0.4801, 0.9638], ["O", 0.6775, 0.8312, 0.6401]]}, "definitions": "The barrier for holes is the channel's valence edge less the insulator's, and that for electrons is the insulator's conduction edge less the channel's. By our own rule, the glass's valence edge passes over one filled level for every 20 anions, which in oxides usually puts it 0.2 to 0.7 eV under the highest, and with nitrogen can put it further. Its conduction edge passes over up to as many empty levels that are spread over fewer than ten atoms.", "run_times": ["r²SCAN and HSE06 on the channel's crystal (8 atoms): 8 s on 16 vCPUs (Intel Xeon).", "melt, quench and vibrations of the glass with PET-MAD, 6 runs (100 atoms): 907 to 968 s each on 4 vCPUs (Intel Xeon).", "r²SCAN relaxation of the glass in the DFT code, 6 runs (100 atoms): 92 to 464 s each on 16 vCPUs (AMD EPYC, Intel Xeon).", "levels of the glass in the DFT code, once with HSE06 and twice with dielectric-dependent PBE0, 6 runs (100 atoms): 196 to 310 s each on 16 vCPUs (AMD EPYC, Intel Xeon).", "melt and quench of the insulator on the channel with PET-MAD, 10 runs (280 atoms): 703 to 1,833 s each on 16 vCPUs (AMD EPYC).", "r²SCAN relaxation of the stack in the DFT code, 10 runs (376 atoms): 178 to 495 s each on 16 vCPUs (AMD EPYC, Intel Xeon)."]}